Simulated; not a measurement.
{"formula": "SrAl2Sb2", "space_group": "R-3m", "property": "spin–orbit splittings at the band edges", "method": {"name": "r²SCAN with spin–orbit coupling", "program": "dft", "known_error": "In our tests on 11 semiconductors with no atom heavier than tellurium, r²SCAN's split-off energies were typically 5% under the measured ones (in Carrier and Wei, arXiv:cond-mat/0403409), while its gaps are usually too narrow, and its spin splittings have had only one test against measurement (Sakano et al., arXiv:1205.3005)."}, "notes": ["The bands, and so the gap, were made self-consistent with spin–orbit coupling, with no atom moved.", "The crystal has an inversion, which with time reversal keeps every level twofold, so no band's spins are split.", "Coordinates of k are in the reciprocal axes of the conventional cell."], "caution": "The crystal's structure or ground state is in some doubt; see the notes after the results.", "values": {"r²SCAN_gap_without_the_coupling_eV": 0.13, "r²SCAN_gap_with_the_coupling_eV": 0.1, "valence_top_at": "zone-boundary point k = (0, 0, 1.5)", "conduction_bottom_at": "zone-boundary point k = (0, 0.5, 1)", "valence_spin_splitting_meV": 0, "valence_spin_splitting_coefficient_α_eV_Å": 0, "conduction_spin_splitting_meV": 0, "conduction_spin_splitting_coefficient_α_eV_Å": 0}, "structure": {"cell": {"a": 4.362, "c": 27.109}, "sites": [["Sr", "3a", 0, 0, 0], ["Al", "6c", 0, 0, 0.4531], ["Sb", "6c", 0, 0, 0.2523]], "relaxed_in": "r²SCAN+rVV10", "starting_structure": "a calculated one from the Alexandria database"}, "ground_state": {"method": "r²SCAN+rVV10", "program": "dft", "energy_above_hull_meV_per_atom": 36, "magnetic_order": "none"}, "notes_on_the_results": {"notes": ["Without the coupling, neither edge is a threefold level that lies clear of the other bands, so no split-off energy is given.", "The remaining notes are on the crystal's structure and ground state.", "In r²SCAN+rVV10, a gap as narrow as this crystal's is often half the real one, or less."]}, "run_times": {"this_property": ["r²SCAN single point, 2 runs (5 atoms): 4 s (64 k-points) and 7 s (338 k-points) on 4 vCPUs (AMD EPYC).", "r²SCAN single point with band energies, 2 runs (5 atoms, 196 k-points): 6 s (bands at 9 k-points) and 12 s (bands at 89 k-points) on 4 vCPUs (AMD EPYC).", "r²SCAN+SOC single point with band energies (5 atoms, 100 k-points, with a search for the band edges over many further k-points): 7 s on 16 vCPUs (AMD EPYC).", "Together these used 3.8 vCPU-minutes."]}}